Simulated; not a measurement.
{"formula": "La2FePdSi4", "space_group": "Amm2", "property": "relaxed structure and formation energy", "method": {"name": "r²SCAN", "program": "dft", "known_error": "On magnetic metals in our tests, it missed measured formation enthalpies by 0.08 eV per atom and volumes by 2% on average. Its competing phases and elements may have used any of our builds. Put on one zero, their energies agreed within 0.13 meV per atom in nine of ten, but about one magnetic run in fifty ended in another state."}, "notes": ["A learned potential took the relaxation's first steps, and DFT finished it. No distortion of lower symmetry was looked for, except any that an order of spins or orbitals brings, so the crystal may be unstable against one.", "The hull is built from a list of measured and predicted phases of these elements, in the same method. Most of those were relaxed by a learned potential and then loosely by DFT, which in a few left the potential's cell as it was.", "In our tests the cohesive energies of 22 transition metals missed by 0.4 eV per atom on average, and a compound carries its elements' errors in proportion.", "The states at the Fermi level are averaged over about 0.1 eV.", "A label such as La1 counts that element's sites, in the structure's order.", "Our list of phases has no other structure of this formula, so none was compared.", "r²SCAN puts the magnetic metals Cr, Fe and Co too low in energy beside many of their compounds, so one that has been made can seem unstable, most of all where that element is among its competing phases. In our tests, the formation energies of CoSb, Co₂P, Zr₂Co, HfCo₂, FeGe, FeSi and Cr₃Si lay about 0.1 to 0.2 eV per atom above measured ones, but those of Pt's alloys with Cr or Fe (CrPt₃, FePt, FePt₃ and Fe₃Pt) lay about as far below.", "r²SCAN can give a metal moments that are too large, or that the real one lacks, and can choose the wrong order."], "values": {"formation_energy_eV_per_atom": -0.737, "energy_above_hull_meV_per_atom": 70, "cohesive_energy_eV_per_atom": 5.15, "band_gap_eV": 0.0, "states_at_fermi_level_per_eV_per_atom": 0.58, "unenhanced_sommerfeld_coefficient_mJ_per_K2_per_mol_of_atoms": 1.38, "density_g_per_cm3": 6.0, "volume_Å3_per_atom": 19.12, "magnetic_order": "antiferromagnetic", "kind_of_order_is_decided_in_this_method": true, "net_moment_μB_per_formula_unit": 0.0, "dimensions_of_bonding": 3, "is_polar": true, "nearest_neighbours_Å": {"Fe–Si": 2.4, "Pd–Si": 2.41, "Si–Si": 2.42, "La–Si": 3.19}, "neighbours": {"La1 and La2": "10 Si at 3.19 to 3.28 Å, 2 Pd at 3.25 to 3.30 Å and 2 Fe at 3.24 to 3.32 Å [1 more Si at 3.66 to 3.70 Å]", "Fe": "4 Si (2 at 2.40 and 2 at 2.45 Å), 4 Pd at 3.00 Å and 4 La (2 at 3.24 and 2 at 3.32 Å)", "Pd": "4 Si (2 at 2.41 and 2 at 2.44 Å), 4 Fe at 3.00 Å and 4 La (2 at 3.25 and 2 at 3.30 Å)", "Si1 and Si4": "3 Si at 2.42 to 2.46 Å and 6 La at 3.19 to 3.22 Å", "Si2 and Si3": "2 Pd at 2.41 to 2.44 Å, 2 Fe at 2.40 to 2.45 Å, 1 Si at 2.46 Å and 4 La at 3.27 to 3.28 Å [1 more La at 3.66 to 3.70 Å]"}, "lowest_mixture_of_other_formulas": [{"formula": "La2PdSi3", "space_group": "P6/mmm", "share_of_atoms": 0.75, "formation_energy_eV_per_atom": -0.984, "structure_is_by_analogy": true}, {"formula": "FeSi", "space_group": "P2_13", "share_of_atoms": 0.25, "formation_energy_eV_per_atom": -0.276, "structure_is_from": "the Materials Project"}], "energy_above_that_mixture_meV_per_atom": 70}, "structure": {"cell": {"a": 4.173, "b": 4.305, "c": 17.028}, "sites": [["La", "2a", 0, 0, 0], ["La", "2b", 0.5, 0, 0.2064], ["Fe", "2a", 0, 0, 0.3519], ["Pd", "2b", 0.5, 0, 0.8536], ["Si", "2a", 0, 0, 0.6382], ["Si", "2a", 0, 0, 0.7828], ["Si", "2b", 0.5, 0, 0.4216], ["Si", "2b", 0.5, 0, 0.5658]], "relaxed_in": "r²SCAN", "before_relaxation": {"source": "a calculated one from the Open Quantum Materials Database", "space_group": "Amm2", "cell": {"a": 4.135, "b": 4.268, "c": 17.111}, "sites": [["La", "2a", 0, 0, 0], ["La", "2b", 0.5, 0, 0.2061], ["Fe", "2a", 0, 0, 0.3522], ["Pd", "2b", 0.5, 0, 0.8537], ["Si", "2a", 0, 0, 0.639], ["Si", "2a", 0, 0, 0.7835], ["Si", "2b", 0.5, 0, 0.4208], ["Si", "2b", 0.5, 0, 0.5652]]}}, "notes_on_the_results": {"notes": ["The formation energy is relative to double hcp La, ferromagnetic bcc Fe, fcc Pd (ferromagnetic in r²SCAN, unlike the real metal; the moments lower that metal by about 10 meV per Pd atom) and diamond Si."]}, "run_times": {"relaxation_and_ground_state": ["The learned potential PET-OMat, first guess at the structure, which DFT may not use (8 atoms): 7 s on 4 vCPUs (Intel Xeon).", "r²SCAN single point, 6 runs (8 atoms): from 18 s (270 k-points, light settings) to 44 s (384 k-points, spin-polarised, light settings) on 4 vCPUs (Intel Xeon), summing to 3.5 min.", "r²SCAN single point, 7 runs (spin-polarised): from 9 s (16 atoms, 135 k-points, light settings) to 54 s (16 atoms, 192 k-points, light settings) on 16 vCPUs, summing to 3.2 min.", "r²SCAN relaxation, 2 runs (spin-polarised): 16 s (8 atoms, 270 k-points, 6 steps) and 36 s (16 atoms, 147 k-points, 5 steps) on 16 vCPUs (AMD EPYC).", "r²SCAN single point with band energies (16 atoms, 288 k-points, bands at 219 k-points, spin-polarised): 3.0 min on 16 vCPUs (Intel Xeon).", "Together these used 2.1 vCPU-hours."]}}